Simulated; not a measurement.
{"formula": "KMgCoCl5", "space_group": "C2/c", "property": "relaxed structure and formation energy", "method": {"name": "r²SCAN+U+rVV10 (U = 2.3 eV on Co)", "program": "dft", "known_error": "On oxides and halides with a U in our tests, it missed measured formation enthalpies by 0.03 eV per atom and volumes by 2% on average. Its competing phases and elements may have used any of our builds. Put on one zero, their energies agreed within 0.13 meV per atom in nine of ten, but about one magnetic run in fifty ended in another state."}, "notes": ["A learned potential took the relaxation's first steps, and DFT finished it. No distortion of lower symmetry was looked for, except any that an order of spins or orbitals brings, so the crystal may be unstable against one.", "The hull is built from a list of measured and predicted phases of these elements, in the same method. Most of those were relaxed by a learned potential and then loosely by DFT, which in a few left the potential's cell as it was.", "The energies of the metals with a U, and of O₂, F₂ and Cl₂, each have a shift that is fitted to measured formation enthalpies.", "A label such as Cl1 counts that element's sites, in the structure's order.", "The formation energy is relative to bcc K, hcp Mg, Co's fitted energy and Cl₂'s fitted energy.", "Our list of phases has no other structure of this formula, so none was compared.", "Its gap is called direct or indirect in the zone of the magnetic cell, which is twice as large as the crystal's primitive cell and folds its bands.", "In our tests on five chlorides and bromides, the gap in r²SCAN with a U was up to 1.5 eV too narrow.", "r²SCAN+U+rVV10 can choose the wrong magnetic order, or give one to a crystal that really has none."], "caution": "Some of these results are doubtful; see the notes after them.", "structure": {"cell": {"a": 8.444, "b": 11.301, "c": 9.017, "beta": 111.7}, "sites": [["K", "4e", 0, 0.3445, 0.25], ["Mg", "4a", 0, 0, 0], ["Co", "4e", 0, 0.6856, 0.25], ["Cl", "4e", 0, 0.0733, 0.25], ["Cl", "8f", 0.1161, 0.2019, 0.6078], ["Cl", "8f", 0.1897, 0.4298, 0.9433]], "relaxed_in": "r²SCAN+U+rVV10 (U = 2.3 eV on Co)", "before_relaxation": {"source": "a calculated one from the Alexandria database", "space_group": "C2/c", "cell": {"a": 8.695, "b": 11.488, "c": 9.207, "beta": 112.9}, "sites": [["K", "4e", 0, 0.3403, 0.25], ["Mg", "4a", 0, 0, 0], ["Co", "4e", 0, 0.6861, 0.25], ["Cl", "4e", 0, 0.0699, 0.25], ["Cl", "8f", 0.1085, 0.2029, 0.6092], ["Cl", "8f", 0.1898, 0.4308, 0.9311]]}}, "values": {"formation_energy_eV_per_atom": -1.751, "energy_above_hull_meV_per_atom": 37, "band_gap_eV": 3.77, "gap_is_direct": true, "least_direct_gap_eV": 3.77, "density_g_per_cm3": 2.49, "volume_Å3_per_atom": 24.98, "magnetic_order": "antiferromagnetic", "kind_of_order_is_decided_in_this_method": true, "net_moment_μB_per_formula_unit": 0.0, "dimensions_of_bonding": 3, "is_polar": false, "nearest_neighbours_Å": {"Co–Cl": 2.27, "Mg–Cl": 2.4, "K–Cl": 3.06}, "neighbours": {"K": "9 Cl at 3.06 to 3.80 Å", "Mg": "6 Cl (2 at 2.40, 2 at 2.53 and 2 at 2.60 Å) [MgCl₆ octahedron, angles 85 to 95°]", "Co": "4 Cl (2 at 2.27 and 2 at 2.29 Å) [CoCl₄ tetrahedron, angles 102 to 115°]", "Cl1": "2 Mg at 2.40 Å (140° apart) and 1 K at 3.07 Å", "Cl2": "1 Co at 2.27 Å, 1 Mg at 2.53 Å and 2 K at 3.06 and 3.41 Å", "Cl3": "1 Co at 2.29 Å, 1 Mg at 2.60 Å and 2 K at 3.17 and 3.80 Å"}, "shortest_distances_of_other_pairs_Å": {"K–Co": 3.85}, "lowest_mixture_of_other_formulas": [{"formula": "KMgCl3", "space_group": "Pnma", "share_of_atoms": 0.625, "formation_energy_eV_per_atom": -2.224, "structure_is_from": "Alexandria"}, {"formula": "CoCl2", "space_group": "R-3m", "share_of_atoms": 0.375, "formation_energy_eV_per_atom": -1.06, "structure_is_from": "the Materials Project"}], "energy_above_that_mixture_meV_per_atom": 37}, "notes_on_the_results": {"notes": ["The lowest orders that were compared lie within 1 meV per magnetic atom of each other, so in this method the crystal would order only below about 10 K, if at all, unless other pairs of spins couple more strongly.", "Through its 6 Cl, Mg shares corners with 2 Mg (Mg–Cl–Mg 140°) and 4 Co. Through its 4 Cl, Co shares corners with 4 Mg. That count leaves out K.", "Occupations of the d shells' natural orbitals, out of 1 for each spin, with U = 2.3 eV on Co: Co, majority 1.00 × 5 and minority 0.99 × 2, 0.11 × 2, 0.10.", "The electrons with a U may settle in several states, and this is the lowest that a search found in this cell."]}, "run_times": {"relaxation_and_ground_state": ["The learned potential PET-OMat, first guess at the structure, which DFT may not use (16 atoms): 9 s on 4 vCPUs (AMD EPYC).", "r²SCAN+U+rVV10 single point, 10 runs (16 atoms): from 13 s (18 k-points, light settings) to 24 s (18 k-points, spin-polarised, light settings) on 4 vCPUs (Intel Xeon), summing to 3.2 min.", "r²SCAN+U+rVV10 single point, 12 runs (spin-polarised): from 11 s (32 atoms, 12 k-points, light settings) to 37 s (32 atoms, 48 k-points) on 16 vCPUs, summing to 3.4 min.", "r²SCAN+U+rVV10 search for the lowest filling of the orbitals, 2 runs (spin-polarised, light settings): 76 s (32 atoms, 4 k-points) and 1.9 min (16 atoms, 9 k-points) on 4 vCPUs (Intel Xeon).", "r²SCAN+U+rVV10 relaxation (16 atoms, 24 k-points, spin-polarised, 5 steps): 13 s on 16 vCPUs (AMD EPYC).", "r²SCAN+U+rVV10 single point with band energies, 2 runs (32 atoms, 48 k-points, spin-polarised): 97 s (bands at 61 k-points) and 1.9 min (bands at 64 k-points) on 16 vCPUs.", "Together these used 2.3 vCPU-hours."]}}